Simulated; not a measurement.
{"formula": "ZrOTe", "space_group": "P4/nmm", "property": "point defect", "of": {"defect": "F on O's site"}, "method": {"name": "r²SCAN+rVV10 supercell at one k-point, searched from several starting structures in PBEsol, relaxed in VASP, given its energies by single points in our DFT code, corrected for its size, and set against HSE06's band edges", "program": "VASP 6.6.1 for the supercells' structures, with our DFT code for their energies, our DFT code for the band edges and the permittivity, and pydefect 0.10.1 for the correction", "known_error": "Twenty donors' levels were 0.15 eV from measured ones on average, but the seven deeper than 0.1 eV were 0.4 off and the worst 1.4; formation energies were 0.5 eV off for Schottky and Frenkel pairs, nearly all in halides, and a like calculation of neutral oxygen vacancies was 0.8 eV off. All those tests but the oxygen vacancies' had VASP's energies for the supercells, and not our DFT code's. The cells weren't relaxed again in our DFT code, which would usually change the energies only slightly."}, "notes": ["Charges from +1 to −1 were calculated, in a supercell of 48 atoms whose images lie 10.3 Å apart. There, at one mean-value k-point, away from Γ, VASP relaxed ten defect structures with PBEsol, and then, with r²SCAN+rVV10, the best at each charge that the defect held. A relaxation stops, often at its first step in the second functional, once it is predicted to gain under 4 meV more in the first or 8 meV in the second, and that gain is counted. One that runs out of steps may have up to 50 meV left. The size correction (after Kumagai and Oba) uses a static permittivity of 11 to 24 by axis.", "The remaining notes are on the crystal's structure and ground state.", "With spin–orbit coupling a gap in r²SCAN+rVV10 is usually too narrow, so it needn't be nearer the real one than the gap without."], "caution": "Some of these results are doubtful; see the notes after them.", "values": {"host_band_gap_eV": 1.29, "stable_charges": [1, 0], "further_charges_may_be_stable": true, "transition_levels": [{"charges": "+1/0", "above_valence_band_eV": 1.24, "below_conduction_band_eV": 0.05, "kind": "probably a shallow donor"}], "formation_energy_with_fermi_level_at_valence_band_top_eV": {"+1": -0.18, "0": 1.06}, "formation_energy_with_fermi_level_in_mid_gap_eV": 0.47, "growth_for_these_energies": {"favours_the_defect": "most", "chemical_potentials_from_elements_at_0_K_eV": {"F": -4.77, "O": -5.03}, "in_equilibrium_with": ["the phases into which the crystal would decompose, in its place", "solid ZrO₂ from the Materials Project", "solid ZrTe₂ from the Materials Project", "solid ZrF₄ from the Materials Project", "solid Zr₅Te₈ (structure by analogy)"]}, "unpaired_electrons": {"+1": 0, "0": 1}}, "structure": {"origin_choice": 2, "cell": {"a": 3.646, "c": 8.987}, "sites": [["Zr", "2c", 0.25, 0.25, 0.1334], ["O", "2a", 0.75, 0.25, 0], ["Te", "2c", 0.25, 0.25, 0.6818]], "relaxed_in": "r²SCAN+rVV10", "starting_structure": "a calculated one from the Alexandria database"}, "ground_state": {"method": "r²SCAN+rVV10", "program": "our DFT code", "energy_above_hull_meV_per_atom": 21, "magnetic_order": "none"}, "notes_on_the_results": {"notes": ["Aligned by the mean electrostatic potential, HSE06's valence-band top lies 0.21 eV below r²SCAN+rVV10's, and its conduction-band bottom 0.25 eV above r²SCAN+rVV10's, whose gap is 0.84 eV with the supercell's settings. These values leave out spin–orbit coupling, which narrows the ground state's gap by 0.23 eV. Unless it is said below, a deep level stays put while those edges move, so its depth changes by that edge's shift.", "The formation energies and levels are from single points in our DFT code with r²SCAN+rVV10, at the same k-point, on the structures that VASP relaxed: the perfect cell's and the defect's at charges of +1 and 0. The elements' energies are our DFT code's too, as the chemical potentials are. The structures, the spins and the orbitals that decide which states count are VASP's. So are r²SCAN's own gap and band edges above.", "At a charge of 0 the electron has a wide orbital made of the band's own states, so that electron's energy is counted from the conduction-band bottom, and moves with it from r²SCAN to HSE06.", "At a charge of +1, it has 4 Zr at 2.30 Å and 4 O at 2.54 Å, where O had 4 Zr at 2.18 Å and 4 O at 2.58 Å. At a charge of 0, with one unpaired electron, it has 4 Zr at 2.31 Å and 4 O at 2.53 Å, where O had 4 Zr at 2.18 Å and 4 O at 2.58 Å.", "These energies put the crystal 21 meV per atom above its competing phases of other formulas, which is within the functional's error, so it is taken as level with them, which narrows the chemical potentials' range or fixes them.", "At a charge of −1 the extra electrons spread widely from each of the search's usual starting structures that settled in PBEsol, whose conduction band lies too low. So four distorted starting structures were relaxed again at a k-point where that band lies 0.21 eV higher. None gave a settled structure with those electrons localised in the gap. A DX centre isn't ruled out.", "F₂ and O₂ are taken as no richer than at 1000 K and 1 bar, and all else is at 0 K. With the Fermi level less than 0.18 eV above the valence-band top its energy is below zero, so it would form until it had pushed the Fermi level back.", "The level (+1/0) is probably shallow, since nearly all of its depth is the correction for the cell's size. Only the nearest neighbours are listed, so longer bonds may be left out.", "The remaining notes are on the crystal's structure and ground state.", "At its size, the gap in r²SCAN+rVV10 is typically 20 to 40% too narrow, by our tests, and can be under half the real one."]}, "run_times": {"this_property": ["Our DFT code, r²SCAN single point, 2 runs (6 atoms): 6 s (100 k-points) and 6 s (294 k-points) on 4 vCPUs (AMD EPYC).", "Our DFT code, r²SCAN single point with band energies, 2 runs (6 atoms, 196 k-points): 7 s (bands at 17 k-points) and 11 s (bands at 123 k-points) on 4 vCPUs (AMD EPYC).", "Our DFT code, HSE06 single point with band energies (6 atoms, 128 k-points, bands at 2 k-points): 37 s on 16 vCPUs (Intel Xeon).", "Our DFT code, r²SCAN single point with band energies (6 atoms, 144 k-points, bands at 4 k-points): 7 s on 4 vCPUs (Intel Xeon).", "Our DFT code, r²SCAN DFPT Γ-point phonons, permittivity and Born charges with their ground state (6 atoms, 196 k-points, 1,176-point k-mesh for the density and further k-points of its own for the field's response): 56 s on 16 vCPUs (Intel Xeon).", "pydefect, finite-size charge corrections, 9 runs: 2 to 3 s each on 4 vCPUs, summing to 19 s.", "Our DFT code, r²SCAN+rVV10 single point, 3 runs (48 atoms, 1 k-point): from 23 s (charged cell) to 52 s (spin-polarised) on 4 vCPUs (Intel Xeon), summing to 1.7 min.", "Our DFT code, r²SCAN+rVV10 single point with band energies (6 atoms, 144 k-points, bands at 4 k-points): 14 s on 4 vCPUs (Intel Xeon).", "Its runs, timed or not, include those on the perfect crystal, and any on an element, but not those behind its hull of competing phases."]}}